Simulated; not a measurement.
{"formula": "AgZn2AlSe4", "space_group": "I-42m", "property": "Seebeck coefficient against doping and temperature", "of": {"carriers": "holes"}, "method": {"name": "Boltzmann equation at a constant relaxation time, on r²SCAN's bands with spin–orbit coupling", "program": "The DFT code and BoltzTraP2 26.3.1"}, "notes": ["BoltzTraP2 interpolated the bands from 130 k-points that symmetry leaves distinct, and misses further points near the edges by about 2 meV.", "Each mass is that of one parabolic band with as many holes and the same conductivity or Seebeck coefficient.", "The values without an axis are for grains of all orientations side by side.", "While one sign of carrier conducts, the coefficient depends on how the relaxation time changes with energy, and not on its length. The second set of values has scattering in proportion to the density of states, which in doped crystals missed measurements by more, nearly always falling short, and sometimes had the wrong sign.", "Doping only moves the Fermi level in the static crystal's bands, which is crude at 10²¹ per cm³. Phonon drag and polarons are left out, and whether the crystal can be so doped or so heated isn't calculated.", "The remaining notes are on the crystal's structure and ground state.", "r²SCAN puts Cu's and Ag's filled d levels too high, so such a compound's gap is typically 0.6 to 1.1 eV too narrow, and can close."], "caution": "Some of these results are doubtful; see the notes after them.", "structure": {"cell": {"a": 5.813, "c": 11.202}, "sites": [["Ag", "2a", 0, 0, 0], ["Zn", "4d", 0, 0.5, 0.25], ["Al", "2b", 0, 0, 0.5], ["Se", "8i", 0.2328, 0.2328, 0.3714]], "relaxed_in": "r²SCAN", "starting_structure": "a calculated one, made by putting other elements into a structure from the Materials Project or the Crystallography Open Database and relaxing it with the learned potential PET-OMat"}, "values": {"net_doping_per_cm3": [1e+18, 1e+19, 1e+20, 1e+21], "seebeck_coefficient_microvolt_per_K": {"300 K": [506, 316, 164, 74], "600 K": [665, 468, 282, 136], "900 K": [748, 551, 356, 183]}, "seebeck_coefficient_with_scattering_by_density_of_states_microvolt_per_K": {"300 K": [391, 202, 65, -2], "600 K": [533, 337, 156, 33], "900 K": [623, 428, 236, 84]}, "seebeck_coefficient_by_axis_microvolt_per_K": {"a": {"300 K": [524, 331, 169, 72], "600 K": [668, 471, 283, 136], "900 K": [752, 554, 360, 186]}, "c": {"300 K": [482, 293, 156, 78], "600 K": [658, 462, 279, 136], "900 K": [742, 544, 350, 175]}}, "conductivity_over_relaxation_time_1e18_per_ohm_m_s": {"300 K": [0.033, 0.32, 2.8, 20], "600 K": [0.023, 0.22, 2.1, 16], "900 K": [0.016, 0.16, 1.6, 13]}, "conductivity_over_relaxation_time_by_axis_1e18_per_ohm_m_s": {"a": {"300 K": [0.029, 0.29, 2.7, 19], "600 K": [0.022, 0.22, 2.1, 16], "900 K": [0.016, 0.16, 1.5, 13]}, "c": {"300 K": [0.04, 0.38, 2.9, 21], "600 K": [0.024, 0.24, 2.3, 17], "900 K": [0.017, 0.17, 1.6, 14]}}, "undoped_seebeck_coefficient_microvolt_per_K": {"900 K": -739}, "undoped_seebeck_coefficient_with_scattering_by_density_of_states_microvolt_per_K": {"900 K": -874}, "undoped_seebeck_coefficient_by_axis_microvolt_per_K": {"a": {"900 K": -743}, "c": {"900 K": -731}}, "undoped_conductivity_over_relaxation_time_1e18_per_ohm_m_s": {"900 K": 0.00031}, "undoped_conductivity_over_relaxation_time_by_axis_1e18_per_ohm_m_s": {"a": {"900 K": 0.00031}, "c": {"900 K": 0.00032}}, "undoped_carriers_of_each_sign_per_cm3": {"900 K": 1800000000000000.0}, "fermi_level_below_the_valence_band_top_eV": {"300 K": [-0.08, -0.02, 0.06, 0.19], "600 K": [-0.25, -0.13, 0.0, 0.16], "900 K": [-0.46, -0.28, -0.09, 0.11]}, "conductivity_mass_in_electron_masses": {"300 K": [0.86, 0.88, 1.0, 1.4], "600 K": [1.2, 1.3, 1.3, 1.8], "900 K": [1.8, 1.8, 1.8, 2.2]}, "seebeck_mass_in_electron_masses": {"300 K": [1.1, 1.2, 1.5, 2.6], "600 K": [1.9, 1.9, 2.0, 2.7], "900 K": [2.4, 2.4, 2.5, 2.7]}, "highest_power_factor_over_relaxation_time_1e10_W_per_m_K2_s": {"300 K": 11, "600 K": 30, "900 K": 43}, "doping_at_that_power_factor_per_cm3": {"300 K": 1e+21, "600 K": 1e+21, "900 K": 1e+21}, "seebeck_coefficient_at_that_power_factor_microvolt_per_K": {"300 K": 74, "600 K": 136, "900 K": 183}, "with_a_coefficient_of_at_least_100_microvolt_per_K": {"highest_power_factor_over_relaxation_time_1e10_W_per_m_K2_s": {"300 K": 10}, "doping_at_that_power_factor_per_cm3": {"300 K": 4e+20}, "seebeck_coefficient_at_that_power_factor_microvolt_per_K": {"300 K": 101}}, "gap_of_these_bands_eV": 1.6}, "ground_state": {"method": "r²SCAN", "program": "dft", "energy_above_hull_meV_per_atom": 10, "magnetic_order": "none"}, "notes_on_the_results": {"notes": ["The bands have a gap of 1.60 eV, against a gap of 1.66 eV without spin–orbit coupling.", "Within 0.3 eV of their top, the valence bands have maxima at Γ (one valley) and at Γ (one valley, 0.09 eV lower).", "The undoped values hang on the gap, and the coefficient above all on the assumption that electrons and holes have the same relaxation time. At 900 K they hold only for a perfect crystal, since a real one's defects can outnumber so few carriers. At 900 K the coefficient can be tens of μV/K off, since the sums count no state over 18 kT from the Fermi level. At 300 and 600 K the gap is too wide for the sums to give them.", "The highest power factor is sought among the dopings of 10¹⁷ to 10²¹ per cm³ that give the coefficient the carriers' own sign, and leave the Fermi level within 0.5 eV of the gap. At 300, 600 and 900 K it is still rising at one of those limits. At 300 K its coefficient is under 100 μV/K in size, so the carriers' own conduction of heat would leave a poor thermoelectric."], "on_the_method": {"known_error": "In our only tests with gaps over 1 eV in r²SCAN, on three oxides and TiCoSb, whose gaps reach 2.2 eV, it fell short of all 14 measured coefficients, typically by a third."}}, "run_times": {"this_property": ["r²SCAN+SOC single point with band energies, 4 runs (8 atoms, 75 k-points): from 13 s (bands at 27 k-points) to 23 s (bands at 43 k-points) on 16 vCPUs (AMD EPYC), summing to 71 s.", "BoltzTraP2, band interpolation and Boltzmann transport (8 atoms, 10 bands, 130 irreducible k-points): 6 s on 4 vCPUs (AMD EPYC).", "BoltzTraP2, band interpolation and search for valleys (8 atoms, 10 bands, 130 irreducible k-points): 6 s on 4 vCPUs (AMD EPYC).", "Together these used 20 vCPU-minutes."]}}